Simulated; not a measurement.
{"film": "amorphous Ga–Zn oxide (Ga:Zn = 1:5)", "defect": "one or two trapped holes", "series": "Trapped holes in amorphous Ga–Zn oxide (Ga:Zn = 1:5), from site to site", "method": "Plane-wave PAW DFT in our DFT code, at the one k-point (¼, ¼, ¼) and at the film's own fixed lattice. r²SCAN found the structures, with the middle of a smooth cutoff at 330 eV in the searches and then at 540 eV. HSE06, DD-PBE0 and HISS are single points at those structures, at 510 eV. DD-PBE0 has 1/ε∞ = 0.288 of exact exchange, by the film's calculated ε∞, and HISS is a double range-separated hybrid. An even number of electrons was relaxed without spin, and then tested for a lower magnetic state in r²SCAN, but not in the hybrids. \"HSE06, relaxed\" is no single point, but has each structure converged again in HSE06. At each charge DFT relaxed starting structures about the site. Where a first round of those gave a form of the wanted sort, with an even number of electrons, a learned potential proposed more. The lowest form of that sort was taken, which needn't be the lowest in the cell. Where hops were searched, it then settled, step by step, into any lower minimum that it reaches with its charge kept, either over less than 0.2 eV or, if that minimum is no hop away, by a way no higher than its lowest hop. The film wasn't annealed about it. No atom comes or goes, and charge 0 is the perfect film. At +2 two O are bonded, as a peroxide. The first starts lay within about 3.5 Å of the chosen O, and were followed wherever they relaxed to. At +1 one hole is trapped, within 4.2 Å of the chosen O, and may lie on other atoms. A single hole counts as trapped if two atoms have at least 0.45 of its spin in r²SCAN, by Hirshfeld's moments. r²SCAN tends to spread a hole, and to distort the film too little about it. It may find none where a hybrid would, and the hybrids' single points may bind one too weakly. That, or a missed form, would make the correlation energy U too low. So a hole was also relaxed in HSE06 directly, with the metals pushed back from one O near the defect, and the spin set there. It began from r²SCAN's lowest minimum, or from the form with no hole, and r²SCAN's starts may include its result. In \"HSE06, relaxed\", levels and comparisons between sites take the lower of the two forms, unless that hole went over 4.2 Å away. Where it's over 0.1 eV the lower, those comparisons leave out the other methods' values that involve this charge, as a film's means always do. They leave out those values in every method where HSE06's hole didn't stay at the defect, and r²SCAN's lies over 0.2 eV above one that spread or went elsewhere. A formation energy has the Fermi level at the same method's conduction edge and has Kumagai and Oba's correction for a charge's images. A level (q/q′) is the Fermi level at which those charges' lowest forms tie. Unless they say otherwise, levels are counted from the same method's conduction edge in the perfect cell, with its atoms at rest, so a positive one is in the band. The valence edge is that cell's highest filled level, and a level under it means that the holes would rather be in the band. Two charges' forms may lie at different places, and what is calculated from both then includes the energy of that move. The edges are from a 2×2×2 mesh through Γ. Electrons that spread over more than a quarter of the atoms are the band's, and give no value. Atoms' charges and spins, lengths and harmonic wavenumbers are r²SCAN's, the last with all but the defect's own atoms held. A free energy adds the ideal gases, those atoms' modes and an O₂'s spin states, less the chosen O's three modes for each O of the film that those atoms include or replace, and no other change in the film's vibrations or edges. To see whether the glass itself had relaxed, each of r²SCAN's forms was undone and relaxed, which can miss a gain. A form one hop away wasn't, and may include one. It's the end of a hop that was recorded, and others may end lower. In, Ga and Zn count as bonded to O, F or N within 2.65, 2.35 and 2.5 Å, and to Cl within 0.35 more. Two anions are bonded within 2.1 Å, or 2.3 with Cl. A metal's count of O leaves out an added O₂. Its bond to O is broken or made if it passes that length by 0.15 Å on both sides. Coordinates are in Å from the middle of the defect's anions, or from the O that has most of a lone hole, as are a form's distances to the chosen site and to other forms. The film's change leaves out any atom that is added or taken out, with its bonds.", "film's_making": "The film is modelled by 7 cubic, periodic and stoichiometric cells of 150 atoms, with no surface and no hydrogen of their own. A learned potential cooled each from a melt, at 30 K/ps from 1,900 to 700 K, at no pressure. Most compositions were cooled more slowly, but those like this one then tend to crystallise. 1 more of this film's cells was dropped for beginning to crystallise. r²SCAN relaxed the cells to zero pressure, though a cube keeps a shear stress of about 1 GPa, and aged them: it put a vacancy (neutral, and +2) or a proton at each O, or a hydride beside each metal atom, relaxed, undid that and relaxed again, and kept any form that was over 0.04 eV lower with no O–O or metal–metal bond. A wider search can still find lower ones. A sputtered or ALD film isn't made so, and its structure may differ.", "known_errors": "At 30 sites of ten such defects in three compositions, r²SCAN's search was repeated with up to twice the starts and other random shakes. Of their 55 forms, 51 kept their energy within 0.05 eV. The other four differed by 0.3 to 0.5 eV (20 to 35% of r²SCAN's mean gap), two each way, so a search can miss a lower form. In cells four times as large, relaxed again in r²SCAN at the lower cutoff and with no new search, 55 formation energies moved by 0.13 eV, and 39 levels by 0.12 (root mean squares; both about 9% of that gap). Those of charged added O, of two holes and of two trapped electrons moved by up to 0.5. One lone hole spread further there. At the same structures, 16 r²SCAN levels differed in VASP by 0.04 eV, and 47 formation energies by 0.08 (root mean squares; 3 and 6% of that gap). From each method's conduction edge, 27 two-electron levels of added O, and of N, F or Cl in an O's place, lay on average 0.60 eV higher in r²SCAN than in the RPA with G₀W₀'s edge, and 0.42 higher in HSE06 (20 and 14% of G₀W₀'s gap). DD-PBE0's and HISS's differed from the RPA's by 2 and 4% of it (root mean squares).", "lab_check": "No energy or level of this defect in an amorphous film was compared with a measurement, so those and their trends with composition are unchecked. We found no sound measured energy of a peroxide of In, Ga or Zn. In crystals, the enthalpies of making Li₂O₂, SrO₂ and BaO₂ from their metals' oxides and O₂ were compared with measured ones, at 298 K and with r²SCAN's harmonic modes. HSE06's were too high by 0.29 eV for each added O (a root mean square; 49% of their size), which misses our bar of 0.2 eV, DD-PBE0's by 49%, HISS's by 41% and r²SCAN's by 27%. HSE06's changes between metals were off by 17% of the measured changes, within our bar of 50%. In crystalline β-Ga₂O₃ a spin resonance is put down to a hole that traps itself on one O, though that is disputed. r²SCAN's search found none there, which is a miss. HSE06's direct relaxation was added after that, and so doesn't count, but traps one, with its level 0.14 eV (3% of the gap) over the valence edge. HSE06's gap of amorphous InGaZnO₄ is 21% under measured ones, and DD-PBE0's and HISS's are 8 to 9% over.", "cell": {"atoms": "Ga12 Zn60 O78", "side_Å": 12.46, "film's_density_g/cm³": 5.27}, "site": "cell 4, site 139, an O that was chosen for having the largest share of its cell's highest filled level in r²SCAN", "that_O_in_the_perfect_film": {"its_metals_(and_how_many_O_each_has)": "Zn at 1.93 Å (4 O), Zn at 2.01 Å (5 O), Zn at 2.04 Å (4 O), Zn at 2.08 Å (4 O)", "Bader_charge_e": -1.29, "electron's_potential_energy_over_the_mean_at_O_eV": 0.51, "atoms_within_3.5_Å_of_it_xyz": "O 0.00 0.00 0.00; Zn -1.10 1.40 -0.74; Zn 1.48 -0.63 1.19; Zn 1.24 0.16 -1.61; Zn -1.16 -1.21 1.23; O 2.70 -0.16 -0.42; O -2.34 -1.50 -0.18; O -0.06 -0.70 2.73; O 0.28 1.96 -2.07; O -2.06 2.80 0.12"}, "cell's_gap_eV": {"r²SCAN": 1.33, "HSE06": 2.53, "DD-PBE0": 3.6, "HISS": 3.41, "HSE06, relaxed": 2.57}, "calculated_static_permittivity_in_the_correction": 11.1, "charges": [{"charge": "+2", "starting_structures": "44, of which 4 shared their charge with a band, or had no bond to hold it", "it_is": "a peroxide ion", "bonds": ["O–O at 1.518 Å"], "its_anions": [{"atom": "O", "its_metals_(and_how_many_O_each_has)": "Zn at 2.01 Å (4 O), Zn at 2.07 Å (4 O), Zn at 2.33 Å (4 O)", "Bader_charge_e": -0.71}, {"atom": "O", "its_metals_(and_how_many_O_each_has)": "Ga at 1.90 Å (4 O)", "Bader_charge_e": -0.7}], "from_the_chosen_site_Å": 4.26, "film's_change": {"furthest_move": "Zn by 1.67 Å", "move_over_0.5_Å": "1 Zn and 3 O", "bonds_broken": "4 Zn–O", "bonds_made": "2 Zn–O"}, "atoms_within_3.5_Å_xyz": "O -0.30 -0.55 -0.43; O 0.30 0.55 0.43; Zn 1.07 -0.45 -1.90; Ga -0.80 2.08 0.21; Zn -0.85 -2.51 -0.07; Zn -1.76 0.13 -2.11; O -2.11 1.57 -0.90; O -2.14 0.31 1.94; Zn -0.97 -0.67 3.01; Zn 1.65 1.39 2.41; O 2.39 -1.77 -1.47; O 1.49 1.29 -2.70; O -0.37 -0.62 -3.30", "its_own_atoms'_wavenumbers_cm⁻¹": [767, 498, 400, 348, 199, 166], "formation_energy_eV": {"r²SCAN": 3.35, "HSE06": 3.92, "DD-PBE0": 4.9, "HISS": 4.97, "HSE06, relaxed": 3.96}, "of_which_the_images'_correction_in_r²SCAN_eV": 0.47}, {"charge": "+1", "starting_structures": "11, of which 11 spread the hole over many atoms", "no_form_in_r²SCAN": "r²SCAN found none here.", "the_hole_as_it_relaxed_in_HSE06_directly,_with_that_method's_lengths_and_spins": {"atoms_with_at_least_0.1_of_the_hole's_spin": [{"atom": "O", "its_metals_(and_how_many_O_each_has)": "Zn at 2.02 Å (4 O), Zn at 2.10 Å (4 O), Zn at 2.32 Å (5 O), Zn at 2.32 Å (4 O)", "spin": 0.74}, {"atom": "O", "its_metals_(and_how_many_O_each_has)": "Ga at 1.85 Å (4 O), Zn at 1.88 Å (4 O), Zn at 1.95 Å (3 O)", "spin": 0.1, "from_the_first_Å": 2.51}], "from_the_chosen_site_Å": 0.31, "from_the_other_charges'_forms_Å": {"+2": 4.0}, "film's_change": {"furthest_move": "Zn by 0.48 Å", "bonds_broken": "1 Zn–O"}, "formation_energy_eV": {"HSE06, relaxed": 2.27}}}], "levels_from_the_conduction_edge_eV": {"(+2/0)": {"r²SCAN": -1.68, "HSE06": -1.96, "DD-PBE0": -2.45, "HISS": -2.48, "HSE06, relaxed": -1.98}, "(+2/+1)": {"HSE06, relaxed": -1.69}, "(+1/0)": {"HSE06, relaxed": -2.27}}, "those_levels_over_the_valence_edge_eV": {"(+2/0)": {"r²SCAN": -0.35, "HSE06": 0.57, "DD-PBE0": 1.15, "HISS": 0.92, "HSE06, relaxed": 0.59}, "(+2/+1)": {"HSE06, relaxed": 0.88}, "(+1/0)": {"HSE06, relaxed": 0.3}}, "correlation_energy_U,_the_second_electron's_level_less_the_first's_eV": {"HSE06, relaxed": -0.58}, "notes": ["In r²SCAN the level (+2/0) is under the valence edge, so that charge's holes would rather be in the band."], "note_on_the_runs": "A run of rough relaxations has up to four, with the time of all and the steps of the longest.", "run_times": ["rough r²SCAN relaxations of a search, in our DFT code, 30 runs (150 atoms): 175 to 2,288 s each on 4 vCPUs (AMD EPYC, Intel Xeon).", "relaxations with a learned potential, and not DFT (150 atoms): 10 s on one shared H100.", "r²SCAN relaxation and single point, in our DFT code (150 atoms): 161 s on 8 vCPUs (AMD EPYC).", "single points in HSE06, DD-PBE0, HISS, with the search for lower states, in our DFT code (150 atoms): 47 s on one H100.", "HSE06 relaxation and single point, in our DFT code, 2 runs (150 atoms): 21 to 52 s each on one H100.", "r²SCAN force constants by finite differences, in our DFT code, 2 runs (150 atoms): 169 to 313 s each on 8 vCPUs (AMD EPYC).", "r²SCAN relaxation and single point, in our DFT code (150 atoms): 11 s on one H200.", "rough r²SCAN relaxations of a search, in our DFT code (150 atoms): 7 s on one H200.", "single points in HSE06, DD-PBE0, HISS, with the search for lower states, in our DFT code (150 atoms): 37 s on one H200.", "HSE06 relaxation and single point, in our DFT code (150 atoms): 18 s on one H200.", "single points in r²SCAN, HSE06, DD-PBE0, HISS, with the search for lower states, in our DFT code (150 atoms): 104 s on one H200.", "single points in HSE06, with the search for lower states, in our DFT code (150 atoms): 29 s on one H200."]}